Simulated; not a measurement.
{"formula": "CaAuAl", "space_group": "P-62m", "property": "plasma frequency and Fermi velocity", "method": {"name": "r²SCAN", "program": "The DFT code and BoltzTraP2 26.3.1", "known_error": "In our tests on 28 metals, its plasma frequencies missed the measured ones by 13% in the median and were mostly too high, most of all in the magnets Fe and FeSn, at 1.7 and 2.6 times the measured."}, "notes": ["BoltzTraP2 interpolated the bands from 592 irreducible k-points. The sums over the Fermi surface are at 300 K, without spin–orbit coupling. The plasma frequency is Drude's, unscreened. All electrons are taken to have one mean free path λ, which isn't calculated. Correlations that make electrons heavier are left out."], "caution": "The crystal's structure or ground state is in some doubt; see the notes after the results.", "values": {"plasma_frequency_eV": 4.73, "rms_fermi_velocity_1e5_m_per_s": 6.08, "resistivity_times_mean_free_path_1e-16_ohm_m2": 15.1, "lowest_plasma_frequency_eV": 4.61, "highest_plasma_frequency_eV": 4.78, "resistivity_times_mean_free_path_along_best_axis_1e-16_ohm_m2": 14.1, "resistivity_times_mean_free_path_along_worst_axis_1e-16_ohm_m2": 15.6}, "structure": {"cell": {"a": 7.189, "c": 4.279}, "sites": [["Ca", "3f", 0.4169, 0, 0], ["Au", "1a", 0, 0, 0], ["Au", "2d", "1/3", "2/3", 0.5], ["Al", "3g", 0.7666, 0, 0.5]], "relaxed_in": "r²SCAN", "starting_structure": "a calculated one from the Open Quantum Materials Database"}, "ground_state": {"method": "r²SCAN", "program": "dft", "energy_above_hull_meV_per_atom": 53, "magnetic_order": "none"}, "notes_on_the_results": {"notes": ["The plasma frequency is 4.78 eV in the ab plane and 4.61 along c, with a root mean square of 4.73. On their own k-mesh, these sums have 0.49 states per eV and atom at the Fermi level.", "The resistivity times λ is 15.6 × 10⁻¹⁶ Ω m² in the ab plane and 14.1 along c, with a harmonic mean of 15.1.", "The remaining notes are on the crystal's structure and ground state.", "The crystal lies 53 meV per atom above another structure of this formula, one from the Materials Project in space group Pnma."]}, "run_times": {"this_property": ["r²SCAN single point with band energies, 2 runs (9 atoms, 324 k-points): 36 s (bands at 48 k-points) and 46 s (bands at 96 k-points) on 4 vCPUs (Intel Xeon).", "r²SCAN single point with band energies, 5 runs (9 atoms, 324 k-points): from 10 s (bands at 252 k-points) to 40 s (bands at 320 k-points) on 16 vCPUs (Intel Xeon), summing to 1.9 min.", "BoltzTraP2, band interpolation and Boltzmann transport, 4 runs (9 atoms, 6 bands): from 5 s (48 irreducible k-points) to 9 s (592 irreducible k-points) on 4 vCPUs (AMD EPYC), summing to 27 s.", "Together these used 38 vCPU-minutes."]}}